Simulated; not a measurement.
{"formula": "Ba5P4", "space_group": "Cmce", "property": "vacancy", "of": {"defect": "P vacancy", "site": ["P", "8f", 0, 0.0977, 0.5961], "charge": 0}, "method": {"name": "r²SCAN+rVV10 supercell, relaxed in a fixed cell", "program": "dft", "known_error": "In 25 pure metals the vacancy's energy was 0.3 eV from the measured one on average and up to 1.1 eV off, and five vacancies other than O's in compounds with a gap were 0.2 to 1.1 eV too low; no alloy or metallic compound was checked, and of magnetic compounds only two oxides, whose O vacancies were 0.3 and 0.9 eV too high."}, "notes": ["It is in a supercell of 72 atoms that repeats every 11.9 Å.", "In the compound the chemical potential of P is at most its element's, and wherever it is lower, the vacancy costs less by as much.", "Only the neutral defect was calculated, though in a crystal with a gap a charged one may cost less.", "An element's sites are numbered in the order in which the structure lists them.", "The remaining notes are on the crystal's structure and ground state.", "The gap in r²SCAN+rVV10 is typically 20 to 30% too narrow, by our tests."], "values": {"formation_energy_with_its_atom_put_in_its_element_eV": 2.36, "the_same_with_no_atom_moved_eV": 2.63, "element_as": "black P (space group Cmce; measured enthalpies usually start from red P or else from white P, which lies higher)", "change_of_net_moment_muB": 1.0}, "structure": {"cell": {"a": 16.526, "b": 8.346, "c": 8.429}, "sites": [["Ba", "4a", 0, 0, 0], ["Ba", "16g", 0.1471, 0.1686, 0.3359], ["P", "8d", 0.1975, 0, 0], ["P", "8f", 0, 0.0977, 0.5961]], "relaxed_in": "r²SCAN+rVV10", "starting_structure": "a calculated one from the Materials Project"}, "ground_state": {"method": "r²SCAN+rVV10", "program": "dft", "energy_above_hull_meV_per_atom": 0, "magnetic_order": "none"}, "notes_on_the_results": {"notes": ["Of the sites that DFT relaxed, the cheapest is P2.", "Relaxing moves the nearest atom, P, by 0.17 Å outwards.", "The crystal's gap in r²SCAN+rVV10 is 1.12 eV, and the vacancy leaves 1.0 electrons in it, about 0.5 eV above the valence band.", "A learned potential (PET-OMat) gave DFT its first guesses, and found no other low minimum by pushing the atoms around this vacancy. From the undistorted crystal, DFT reached the same energy. Also relaxed: P1, 0.61 eV higher (its largest move is P's 0.61 Å and its shortest new contact is Ba–P at 3.23 Å)."]}, "run_times": {"this_property": ["The learned potential PET-OMat, relaxations of a supercell with a vacancy (71 atoms, 2 defect positions): 29 s on 16 vCPUs (Intel Xeon).", "r²SCAN+rVV10 relaxation in a fixed cell, 9 runs (4 k-points): from 29 s (72 atoms, 5 steps) to 3.6 min (71 atoms, spin-polarised, 15 steps) on 16 vCPUs (AMD EPYC), summing to 12 min.", "r²SCAN+rVV10 single point, 13 runs: from 12 s (18 atoms, 32 k-points) to 94 s (71 atoms, 4 k-points, spin-polarised) on 16 vCPUs (AMD EPYC), summing to 12 min.", "r²SCAN+rVV10 single point (18 atoms, 16 k-points): 19 s on 4 vCPUs (AMD EPYC).", "Together these used 6.7 vCPU-hours.", "Its runs, timed or not, include those on the perfect crystal, but not any shared ones behind its element's energy."]}}